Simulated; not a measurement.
{"formula": "LaPuS3", "space_group": "Pnma", "property": "electric field gradients and quadrupole couplings", "method": {"name": "r²SCAN", "program": "dft", "known_error": "In our tests on 74 crystals, none a known magnet or with a U, 83 quadrupole couplings lay typically 10% from the measured ones, but small ones can be far off, and in four salts with nearly degenerate d orbitals Fe's Mössbauer splittings were mostly 1.6 to 3 times too large."}, "notes": ["The gradients are for atoms at rest. Vzz is the tensor's principal value of largest size. A coupling is the size of eQVzz/h, for the isotope's tabulated quadrupole moment Q (Stone, IAEA, INDC(NDS)-0833, 2021). A site's number counts its element's sites in the structure's order.", "Spin–orbit coupling is left out, which can move the gradients at and beside Pu. In our tests it moved some heavy elements' by next to nothing, and Bi's in Bi₂Se₃ by over half.", "The gradients are those of the magnetic state, whose order, uneven filling of the orbitals or slight distortion can give a site a gradient or an asymmetry that the structure's symmetry forbids. Where it makes a site's atoms differ, the largest is given. An NQR line leaves out the hyperfine field of that order, which would split it.", "The remaining notes are on the crystal's structure and ground state.", "A partly filled 5f shell has several states in r²SCAN, and a calculation can end in one that is up to 0.1 eV per atom above the lowest, with another gap and another ranking of the magnetic orders.", "r²SCAN puts the filled 5f levels of plutonium too high and the empty ones too low, so the real gap may be much wider than r²SCAN's.", "The ground state's band edges weren't searched for again with spin–orbit coupling, so its gap with that may be too wide. The ground state's two gaps alone don't show whether spin–orbit coupling has inverted the bands.", "With spin–orbit coupling a gap in r²SCAN is usually too narrow, unless the bands are inverted, so it needn't be nearer the real one than the gap without.", "r²SCAN can choose the wrong magnetic order, or give one to a crystal that really has none."], "caution": "Some of these results are doubtful; see the notes after them.", "structure": {"cell": {"a": 7.548, "b": 4.084, "c": 15.669}, "sites": [["La", "4c", 0.1385, 0.25, 0.2023], ["Pu", "4c", 0.2688, 0.25, 0.9571], ["S", "4c", 0.011, 0.25, 0.3935], ["S", "4c", 0.1533, 0.25, 0.7835], ["S", "4c", 0.3747, 0.25, 0.5635]], "relaxed_in": "r²SCAN", "starting_structure": "a calculated one from the Alexandria database"}, "values": {"sites": {"La": {"Vzz_1e21_V_per_m2": -8.12, "asymmetry": 0.2, "Vzz_axis": "along b", "isotope": "139La", "quadrupole_coupling_size_MHz": 40.4, "highest_NQR_line_MHz": 8.63}, "Pu": {"Vzz_1e21_V_per_m2": null}, "S1": {"Vzz_1e21_V_per_m2": -2.96, "asymmetry": 0.09, "isotope": "33S", "quadrupole_coupling_size_MHz": 4.97, "highest_NQR_line_MHz": 2.49}, "S2": {"Vzz_1e21_V_per_m2": 2.63, "asymmetry": 0.56, "isotope": "33S", "quadrupole_coupling_size_MHz": 4.41, "highest_NQR_line_MHz": 2.32}, "S3": {"Vzz_1e21_V_per_m2": 2.14, "asymmetry": 0.99, "isotope": "33S", "quadrupole_coupling_size_MHz": 3.58, "highest_NQR_line_MHz": 2.07}}}, "ground_state": {"method": "r²SCAN", "program": "dft", "energy_above_hull_meV_per_atom": 0, "magnetic_order": "antiferromagnetic"}, "notes_on_the_results": {"notes": ["In 10²¹ V/m², Vzz comes out as +14.5 (asymmetry 0.13) at Pu. That isn't given as a value, since the f shell may be partly filled, and this calculation can't be relied on for which of its orbitals are filled.", "Where the asymmetry is near 1, Vzz's sign and axis say little.", "The remaining notes are on the crystal's structure and ground state.", "The ground state's moments on plutonium are the spins alone, without the orbital moments that spin–orbit coupling brings. The real moments on plutonium, and their order, may be quite different, or they may vanish."]}, "run_times": {"this_property": ["r²SCAN single point with electric field gradients (40 atoms, 40 k-points, spin-polarised): 2.9 min on 16 vCPUs (Intel Xeon)."]}}